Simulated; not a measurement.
{"formula": "Sr2InAlS5", "space_group": "Cmc2_1", "property": "surface energy and band edges", "of": {"face": "(0 1 0)", "termination": "InS, with S at 0.55 Å beneath it as cut"}, "method": {"name": "r²SCAN on a slab, with HSE06 for the band edges that are marked so", "program": "dft", "known_error": "In our tests on ten faces, ionisation energies were on average 0.4 eV off in HSE06 and 0.8 in r²SCAN, and up to 1.1 and 1.7 too low (MgO), and seven faces' affinities 0.3 and 0.4 eV off on average, and up to 0.9 and 1.2; the surface energy is untested."}, "notes": ["The band edges are the crystal's own, and leave out the face's states in the gap.", "The cut breaks 8.5 Sr–S (3.09 to 3.51 Å) and 4.2 In–S (2.50 Å) bonds per nm², for the two new faces together.", "The slab is bare and stoichiometric. A learned potential (PET-OMat) chose its cut and starting positions, from which r²SCAN relaxed it, with its middle held. A reconstruction may have been missed.", "The remaining notes are on the crystal's structure and ground state.", "The gap in r²SCAN is typically 20 to 30% too narrow, by our tests."], "structure": {"cell": {"a": 3.877, "b": 17.774, "c": 12.196}, "sites": [["Sr", "4a", 0, 0.1128, 0], ["Sr", "4a", 0, 0.1242, 0.3657], ["In", "4a", 0, 0.2164, 0.6502], ["Al", "4a", 0, 0.4386, 0.2406], ["S", "4a", 0, 0.0476, 0.6396], ["S", "4a", 0, 0.2865, 0.0078], ["S", "4a", 0, 0.3161, 0.2968], ["S", "4a", 0, 0.3557, 0.6791], ["S", "4a", 0, 0.4984, 0.3992]], "relaxed_in": "r²SCAN", "starting_structure": "a calculated one from the Alexandria database", "slab": {"atoms": 54, "thickness_A": 26.7, "surface_cell": {"a": 3.88, "b": 12.2, "gamma": 90.0}}}, "values": {"surface_energy_J_per_m2": 0.55, "ionisation_energy_eV": 6.22, "electron_affinity_eV": 3.74, "ionisation_energy_hse06_eV": 6.62, "electron_affinity_hse06_eV": 3.6, "gap_at_face_eV": 1.73, "filled_surface_states_above_valence_top_eV": 0.55, "empty_surface_states_below_conduction_bottom_eV": 0.2, "tensile_surface_stress_averaged_over_directions_N_per_m": 0.2, "outer_atoms_move_out_from_slab_middle_A": {"S": 0.1, "In": -0.45}}, "ground_state": {"method": "r²SCAN", "program": "dft", "energy_above_hull_meV_per_atom": 23, "magnetic_order": "none"}, "notes_on_the_results": {"notes": ["Another cut of this face gives 0.54 J/m²."]}, "run_times": {"this_property": ["The learned potential PET-OMat, first guess at the structure, which DFT may not use (18 atoms): 9 s on 4 vCPUs (Intel Xeon).", "The learned potential PET-OMat, screening and relaxations of candidate slabs, 4 runs (at most 128 atoms): from 35 s (1 face) to 7.7 min (15 faces) on 16 vCPUs (AMD EPYC), summing to 13 min.", "r²SCAN relaxation in a fixed cell, 8 runs (cell with vacuum): from 18 s (36 atoms, 10 k-points, 7 steps) to 3.6 min (162 atoms, 2 k-points, 11 steps) on 16 vCPUs (AMD EPYC), summing to 9.9 min.", "r²SCAN single point, 6 runs: from 23 s (18 atoms, 36 k-points) to 60 s (36 atoms, 12 k-points, cell with vacuum) on 4 vCPUs (AMD EPYC), summing to 3.8 min.", "r²SCAN single point, 19 runs: from 13 s (18 atoms, 52 k-points) to 4.2 min (108 atoms, 28 k-points, cell with vacuum) on 16 vCPUs (AMD EPYC), summing to 26 min.", "r²SCAN single point with band energies, 4 runs (cell with vacuum): from 63 s (54 atoms, 12 k-points, bands at 21 k-points) to 5.6 min (162 atoms, 4 k-points, bands at 12 k-points) on 16 vCPUs (AMD EPYC), summing to 13 min.", "r²SCAN single point with band energies, 2 runs (18 atoms, bands at 1 k-point): 14 s (20 k-points) and 16 s (24 k-points) on 4 vCPUs (AMD EPYC).", "HSE06 single point, 4 runs: from 18 s (18 atoms, 24 k-points) to 90 s (108 atoms, 1 k-point, cell with vacuum) on 16 vCPUs (AMD EPYC), summing to 3.7 min.", "Together these used 18 vCPU-hours.", "These runs were for 7 cuts of its faces together."]}}